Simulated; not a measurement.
{"formula": "Cd2Si2As3P", "space_group": "C2", "property": "Seebeck coefficient against doping and temperature", "of": {"carriers": "electrons"}, "method": {"name": "Boltzmann equation at a constant relaxation time, on HSE06's bands with spin–orbit coupling, as our own script fitted them to its levels and r²SCAN's", "program": "The DFT code and BoltzTraP2 26.3.1"}, "notes": ["BoltzTraP2 interpolated the bands from 528 k-points that symmetry leaves distinct, and misses further points near the edges by about 3 meV.", "Each mass is that of one parabolic band with as many electrons and the same conductivity or Seebeck coefficient.", "The values without an axis are for grains of all orientations side by side. In so low a symmetry the axes are the conductivity's principal ones, which are found anew at each doping and temperature.", "While one sign of carrier conducts, the coefficient depends on how the relaxation time changes with energy, and not on its length. The second set of values has scattering in proportion to the density of states, which in doped crystals missed measurements by more, nearly always falling short, and sometimes had the wrong sign.", "Doping only moves the Fermi level in the static crystal's bands, which is crude at 10²¹ per cm³. Phonon drag and polarons are left out, and whether the crystal can be so doped or so heated isn't calculated.", "The remaining notes are on the crystal's structure and ground state.", "The gap in r²SCAN is typically 20 to 30% too narrow, by our tests."], "caution": "Some of these results are doubtful; see the notes after them.", "values": {"net_doping_per_cm3": [1e+18, 1e+19, 1e+20, 1e+21], "seebeck_coefficient_microvolt_per_K": {"300 K": [-292, -145, -76, -44], "600 K": [-455, -276, -158, -82], "900 K": [-575, -384, -229, -113]}, "seebeck_coefficient_with_scattering_by_density_of_states_microvolt_per_K": {"300 K": [-204, -57, -11, -21], "600 K": [-322, -145, -41, -25], "900 K": [-409, -220, -79, -28]}, "seebeck_coefficient_by_axis_microvolt_per_K": {"best conducting": {"300 K": [-296, -146, -71, -45], "600 K": [-451, -271, -152, -82], "900 K": [-566, -375, -221, -113]}, "second": {"300 K": [-298, -147, -73, -42], "600 K": [-454, -273, -150, -79], "900 K": [-568, -377, -221, -110]}, "third": {"300 K": [-277, -138, -88, -46], "600 K": [-462, -289, -178, -85], "900 K": [-596, -406, -248, -116]}}, "conductivity_over_relaxation_time_1e18_per_ohm_m_s": {"300 K": [0.12, 1.0, 8.7, 74], "600 K": [0.098, 0.94, 8.4, 72], "900 K": [0.087, 0.85, 8.0, 68]}, "conductivity_over_relaxation_time_by_axis_1e18_per_ohm_m_s": {"best conducting": {"300 K": [0.14, 1.2, 9.7, 77], "600 K": [0.11, 1.1, 9.2, 74], "900 K": [0.095, 0.93, 8.6, 69]}, "second": {"300 K": [0.13, 1.2, 9.7, 75], "600 K": [0.11, 1.0, 9.2, 72], "900 K": [0.095, 0.93, 8.5, 68]}, "third": {"300 K": [0.095, 0.72, 6.8, 71], "600 K": [0.074, 0.7, 6.9, 70], "900 K": [0.07, 0.7, 6.9, 66]}}, "undoped_seebeck_coefficient_microvolt_per_K": {"900 K": -319}, "undoped_seebeck_coefficient_with_scattering_by_density_of_states_microvolt_per_K": {"900 K": -649}, "undoped_seebeck_coefficient_by_axis_microvolt_per_K": {"best conducting": {"900 K": -240}, "second": {"900 K": -406}, "third": {"900 K": -317}}, "undoped_conductivity_over_relaxation_time_1e18_per_ohm_m_s": {"900 K": 0.0001}, "undoped_conductivity_over_relaxation_time_by_axis_1e18_per_ohm_m_s": {"best conducting": {"900 K": 0.00012}, "second": {"900 K": 0.00011}, "third": {"900 K": 8.9e-05}}, "undoped_carriers_of_each_sign_per_cm3": {"900 K": 780000000000000.0}, "fermi_level_above_the_conduction_band_bottom_eV": {"300 K": [-0.01, 0.07, 0.23, 0.48], "600 K": [-0.11, 0.02, 0.2, 0.47], "900 K": [-0.25, -0.07, 0.15, 0.44]}, "conductivity_mass_in_electron_masses": {"300 K": [0.23, 0.28, 0.32, 0.38], "600 K": [0.29, 0.3, 0.33, 0.39], "900 K": [0.33, 0.33, 0.35, 0.42]}, "seebeck_mass_in_electron_masses": {"300 K": [0.21, 0.27, 0.57, 1.5], "600 K": [0.37, 0.42, 0.71, 1.4], "900 K": [0.63, 0.66, 0.88, 1.4]}, "highest_power_factor_over_relaxation_time_1e10_W_per_m_K2_s": {"300 K": 15, "600 K": 49, "900 K": 86}, "doping_at_that_power_factor_per_cm3": {"300 K": 8e+20, "600 K": 9e+20, "900 K": 9e+20}, "seebeck_coefficient_at_that_power_factor_microvolt_per_K": {"300 K": -51, "600 K": -88, "900 K": -117}, "with_a_coefficient_of_at_least_100_microvolt_per_K": {"highest_power_factor_over_relaxation_time_1e10_W_per_m_K2_s": {"300 K": 3.5, "600 K": 48}, "doping_at_that_power_factor_per_cm3": {"300 K": 4e+19, "600 K": 6e+20}, "seebeck_coefficient_at_that_power_factor_microvolt_per_K": {"300 K": -100, "600 K": -100}}, "gap_of_these_bands_eV": 1.7}, "structure": {"cell": {"a": 12.241, "b": 5.881, "c": 5.841, "beta": 117.92}, "sites": [["Cd", "4c", 0.1211, 0, 0.8625], ["Si", "4c", 0.1229, 0.5128, 0.378], ["As", "2a", 0, 0.3002, 0], ["As", "4c", 0.2496, 0.7607, 0.2888], ["P", "2b", 0, 0.7113, 0.5]], "relaxed_in": "r²SCAN", "starting_structure": "a calculated one from the Open Quantum Materials Database"}, "ground_state": {"method": "r²SCAN", "program": "dft", "energy_above_hull_meV_per_atom": 3, "magnetic_order": "none"}, "notes_on_the_results": {"notes": ["The bands are r²SCAN's, corrected by a fit to HSE06's own levels at 42 k-points. Near the edges the fit misses a point that is left out of it by about 2 meV, on average.", "The bands have a gap of 1.70 eV, against a gap of 1.35 eV in r²SCAN with spin–orbit coupling.", "Within 0.3 eV of their bottom, the conduction bands have minima at Γ (one valley), at Γ (one valley, 0.11 eV higher) and at a point near k = (0.81, 0, 0.18) (2 valleys, 0.23 eV higher). Here k is in the reciprocal axes of the conventional cell. Valleys with a barrier of under 15 meV between them count as one.", "The undoped values hang on the gap, and the coefficient above all on the assumption that electrons and holes have the same relaxation time. At 900 K they hold only for a perfect crystal, since a real one's defects can outnumber so few carriers. At 900 K the coefficient can be tens of μV/K off, since the sums count no state over 18 kT from the Fermi level. At 300 and 600 K the gap is too wide for the sums to give them.", "The highest power factor is sought among the dopings of 10¹⁷ to 10²¹ per cm³ that give the coefficient the carriers' own sign, and leave the Fermi level within 0.5 eV of the gap. At 300 and 600 K its coefficient is under 100 μV/K in size, so the carriers' own conduction of heat would leave a poor thermoelectric."], "on_the_method": {"known_error": "In our only tests with gaps over 1 eV in r²SCAN, on three oxides and TiCoSb, whose gaps reach 2.2 eV, it fell short of all 14 measured coefficients, typically by a third."}}, "run_times": {"this_property": ["r²SCAN+SOC single point with band energies, 8 runs (8 atoms, 60 k-points): from 12 s (bands at 9 k-points) to 42 s (bands at 128 k-points) on 16 vCPUs (AMD EPYC), summing to 3.8 min.", "Gaussian-process model of a hybrid's correction to the bands, 3 runs: 3 to 4 s each on 4 vCPUs (Intel Xeon), summing to 11 s.", "HSE06+SOC single point with band energies, 2 runs (8 atoms, 24 k-points, light settings): 2.4 min (bands at 15 k-points) and 3.1 min (bands at 18 k-points) on 16 vCPUs (AMD EPYC).", "BoltzTraP2, band interpolation and Boltzmann transport (8 atoms, 14 bands, 528 irreducible k-points): 32 s on 4 vCPUs (Intel Xeon).", "BoltzTraP2, band interpolation and search for valleys (8 atoms, 14 bands, 528 irreducible k-points): 27 s on 4 vCPUs (Intel Xeon).", "Together these used 2.5 vCPU-hours."]}}